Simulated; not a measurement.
{"formula": "CdSnP2", "space_group": "I-42d", "property": "barrier to an ion's migration", "of": {"ion": "Cd", "charge": 2, "mechanism": "interstitial", "path": "the easiest that leads in all three directions"}, "method": {"name": "r²SCAN+rVV10 in a supercell, on paths from nudged elastic bands in the learned potential PET-MAD", "program": "The DFT code, with UPET 0.3.1 and ASE 3.30 for the paths", "known_error": "For insulators' own interstitials we have compared only four barriers with measurements, and plain r²SCAN was 0.2 to 0.4 eV too low for F in three fluorites, and 0.06 for Ag in AgBr."}, "notes": ["The barrier is the least energy, above the lowest form of one isolated interstitial, at which the hops that were found join into one network in three directions. The energy to make the interstitial, its binding to other defects, and zero-point motion are left out.", "The supercell has 64 atoms and repeats every 11.8 Å, with the crystal's lattice held. The interstitial is made by adding Cd²⁺, against a uniform background charge, so no polaron goes with it.", "The potential's own figures and the hops' lengths come from structures that the learned potential PET-MAD relaxed and DFT didn't. The potential was trained on r²SCAN, and has no notion of charge.", "The limiting hop is that of DFT's path, and needn't be the one that sets the potential's own barrier.", "The search follows a limited number of forms and hops, and can miss a lower path.", "Fixed settings of the search for hops, unless a run says otherwise: BFGS relaxes the defect's forms to 0.015 eV/Å or for 150 steps, whichever comes first. Each hop is first relaxed halfway along, in up to 5 of the roomiest ways past the atoms in between. Only hops that may bear on a barrier, and a few more, get a band, by one of those ways. Another way gets one only if its middle lies below that band's top, so a lower way can be missed. A band starts with 5 to 9 images between its ends, and has springs of 1 eV/Å² and the improved tangent. FIRE moves it to 0.3 eV/Å or for 25 steps, and then, with its top image climbing and looser limits for the others, to 0.04 eV/Å or for 80 steps. A band that passes a resting place is split there. A top image that hasn't settled is then moved on its own, by BFGS. A hop is given up if its ends relax to other places, if over 0.12 eV/Å is left on its top image, or if an atom jumps over 2.2 Å between images. In a larger cell BFGS relaxes each form and saddle to 0.01 eV/Å or for 110 steps, with a saddle kept from moving along its band. Any band still running 120 minutes into the search is stopped, and so is any relaxation at 180 minutes.", "Fixed settings of DFT's correction of a hop: it takes up to 10 quasi-Newton steps, which start from the potential's force constants and move no atom over 0.2 Å. They end once the next is predicted to change the energy by under 0.02 eV, or 0.06 after the last that is allowed, and that change is added. A saddle whose first forces reach 0.15 eV/Å (rms) is also tested by a step off it, if any step is left.", "The values leave out spin–orbit coupling."], "caution": "Some of these results are doubtful; see the notes after them.", "values": {"barrier_in_all_three_directions_eV": 0.47, "hops_calculated_in_DFT": [{"between": "form A and form B", "length_Å": 2.2, "saddle_above_the_lowest_form_eV": 0.36}, {"between": "form A and form B", "atoms_move_by_Å": [2.94, 2.31], "saddle_above_the_lowest_form_eV": 0.47}, {"between": "form A and form A", "atoms_move_by_Å": [2.94, 2.7], "saddle_above_the_lowest_form_eV": 0.48}, {"between": "form A and form B", "atoms_move_by_Å": [2.7, 2.33], "saddle_above_the_lowest_form_eV": 0.5}, {"between": "form A and form A", "atoms_move_by_Å": [2.7, 2.7], "saddle_above_the_lowest_form_eV": 0.5}], "energy_above_the_lowest_form_eV": {"form A": 0.0, "form B": 0.34}, "neighbours_of_the_ion_that_moves_farthest": {"at_the_limiting_saddle": "2 P at 2.40 to 2.53 Å, 2 more P at 3.23 to 3.47 Å and 4 Sn at 3.48 to 3.89 Å", "nearest_other_atom_there": "Cd at 2.74 Å", "nearest_P_there_had_they_not_moved": "1.88 to 2.42 Å"}, "by_the_learned_potential_alone": {"barrier_in_all_three_directions_without_size_correction_eV": 0.47, "energies_along_the_limiting_hop_without_size_correction_eV": [0.0, 0.2, 0.32, 0.45, 0.49, 0.36, 0.38], "limiting_hop_bows_by_Å": 0.6}}, "structure": {"cell": {"a": 5.91, "c": 11.553}, "sites": [["Cd", "4a", 0, 0, 0], ["Sn", "4b", 0, 0, 0.5], ["P", "8d", 0.2571, 0.25, 0.125]], "relaxed_in": "r²SCAN+rVV10", "starting_structure": "a calculated one from the Materials Project"}, "ground_state": {"method": "r²SCAN+rVV10", "program": "dft", "energy_above_hull_meV_per_atom": 0, "magnetic_order": "none"}, "notes_on_the_results": {"notes": ["As the potential relaxes it in this supercell, without DFT, the interstitial can rest in several forms. Form A is at (0.00, 0.00, 0.23), with 4 P at 2.57 to 2.61 Å and 3 Sn at 3.17 to 3.25 Å. Form B, which is 0.38 eV higher, is at (0.25, 0.32, 0.37), with 5 P at 2.66 to 2.94 Å and 2 Sn at 3.03 Å.", "For the lowest interstitial and 1 of the other saddles, DFT's energy is that of a structure which the potential relaxed and DFT didn't, since DFT's forces on it were already small.", "The barrier isn't corrected for the strain between the defect and its periodic copies, which is often worth 0.1 eV. The potential's correction, from a cell of 320 atoms (22.0 Å), wasn't applied, since not every form and saddle could be followed into that cell.", "On the potential's interstitial and saddle, r²SCAN+rVV10 found forces of 0.06 eV/Å (rms). Relaxing the saddle in r²SCAN+rVV10 moved atoms by up to 0.14 Å. That took 1 step for the saddle.", "Of 15 candidate hops, the potential has a finished band for 13. With no correction for the cell's size, it has the limiting hop's top at 0.49 eV. The lowest hops that this calculation left to the potential are one from form B to form B, in which 2 atoms move together, by 2.31 and 2.31 Å, with its top at 0.53 eV; one from form A to form A, in which 2 atoms move together, by 2.98 and 2.94 Å, at 0.54 eV; one from form A to form A, of 4.12 Å along ⟨201⟩, at 0.60 eV.", "The easiest path, which crosses the crystal along a, or along a like direction in a separate row, takes 0.36 eV with a size correction, by a calculation that rests partly on structures which only the potential relaxed.", "In the supercell the potential has 0.39 eV for the saddle that limits its own easiest path, and on the same structures, with no atom moved, a second potential, PET-OMat, has 0.38 eV.", "The remaining notes are on the crystal's structure and ground state.", "At its size, the gap in r²SCAN+rVV10 is typically 20 to 40% too narrow, by our tests, and can be under half the real one."]}, "run_times": {"this_property": ["The learned potential PET-MAD, relaxations and nudged elastic bands for an interstitial's hops, then single points of the smaller cell in PET-OMat (65 atoms, at least 13 paths, minima and saddles relaxed again with 321 atoms): 41 min on 16 vCPUs (AMD EPYC).", "The learned potential PET-MAD, finite-difference Hessian to precondition DFT's steps, 7 runs (65 atoms): 48 to 66 s each on 4 vCPUs (AMD EPYC), summing to 6.7 min.", "r²SCAN+rVV10 single point, 12 runs (65 atoms, 4 k-points, charged cell): 16 to 20 s each on 16 vCPUs (AMD EPYC), summing to 3.5 min.", "Together these used 12 vCPU-hours."]}}